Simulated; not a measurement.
{"material": "amorphous Er₂Zr₂O₇ on GaN", "family": "amorphous insulators on GaN and silicon carbide", "design": {"channel": "GaN", "host": "Er", "guest": "Zr", "share": 0.5, "nitrogen": 0}, "what": "one periodic stack of amorphous Er₂Zr₂O₇ and GaN(0001), with two interfaces", "formula": "Er18Ga120Zr18H18N120O72", "method": "Quenched from the melt with the learned potential PET-MAD, and partly relaxed in r²SCAN (our DFT code) with the channel's inner planes held. The barriers use this stack's line-up, HSE06 edges for the channel, and dielectric-dependent PBE0 edges for the vibrating glass. The channel is two mirrored halves, whose backs are capped with hydrogen and face each other across a gap.", "check_against_measurements": {"summary": "Barriers for holes were compared with 18 photoemission values from three groups, mostly of simple oxides on GaN. A change of insulator within one group's values was 0.63 eV off, against 1.03 eV for predicting no change, but among the metal oxides alone it was hardly better than predicting no change. Barriers for electrons failed the same check (1.6 eV off, no better than no change), and oxynitrides, the interface's own dipole and the other properties are unchecked.", "properties": {"barrier for holes": {"bar": "missed, with an error in a change of 0.63 eV, where 0.5 was allowed and predicting no change gives 1.03", "least_change_taken_as_resolved": "0.65 eV"}}, "failed": {"barrier for electrons": "an error in a change of 1.63 eV, against a bar of 0.50 and 1.60 for predicting no change"}}, "known_limit": "Against 12 measured cases on GaN and SiC, ten of this method's conduction edges were within about 0.8 eV, as often high as low. MgO's was about 3 eV too low, and that of an oxide of Al and Ti 1.5 eV too high. So a change in the barrier for electrons between insulators was no better than predicting none. Where our DFT code holds a lanthanide's 4f shell in the core, it uses pslibrary's PAW files with an added f projector. That projector was set by agreement with VASP, so a repeat in VASP isn't wholly independent.", "caveats": ["The learned potential treated Er as Y. DFT has Er with its 4f shell in the core, so the edges leave out any 4f levels.", "By our own rule, a cell is partly crystallised if its cations' strongest Bragg peak is over half a perfect crystal's. Glassy ones have 0.15 to 0.4 of it, and some lie between.", "The hybrid's gaps of these glasses can miss those of real films by about 2 eV either way. Silica's is 9.9 eV against a measured 8.9 (Afanas'ev and Stesmans, 2000), and MgO's barriers on GaN are 2.3 eV for holes and 0.1 for electrons, against a measured 1.2 and 2.8 (Supardan and colleagues, 2019)."], "caution": "Some of these results are doubtful; see the notes after them.", "against_photoemission": "This very pair wasn't compared. In the check's ZrO₂ on GaN, the insulator's conduction edge over the channel's valence edge is 0.32 eV below one group's measured value, and the barrier for holes is 0.75 eV above one group's measured value. This design may miss by another amount.", "quench_ps": 13.8, "partly_crystallised": false, "strongest_bragg_peak_of_the_cations": 0.383, "barriers_ev": {"electrons": 1.828, "holes": 0.858}, "r2scan_gap_at_one_k_point_ev": 1.693, "largest_force_left_ev_angstrom": 0.246, "structure_from_learned_potential": {"lattice_angstrom": [[9.567, 5.524, 0.0], [-9.567, 5.524, 0.0], [0.0, 0.0, 45.511]], "sites_fractional": [["Ga", 0.0051, 0.5024, 0.6148], ["Ga", 0.1674, 0.835, 0.6141], ["Ga", 0.0013, 0.0042, 0.6172], ["Ga", 0.1703, 0.3393, 0.6181], ["Ga", 0.3362, 0.6749, 0.6193], ["Ga", 0.3369, 0.1666, 0.6167], ["Ga", 0.5034, 0.5072, 0.6162], ["Ga", 0.669, 0.8397, 0.6176], ["Ga", 0.5067, 0.0055, 0.6156], ["Ga", 0.6758, 0.3383, 0.6146], ["Ga", 0.8367, 0.6708, 0.6173], ["Ga", 0.8373, 0.1699, 0.6151], ["N", 0.1707, 0.669, 0.6018], ["N", 0.3377, 0.0034, 0.6022], ["N", 0.172, 0.1722, 0.6039], ["N", 0.3355, 0.5055, 0.6036], ["N", 0.5026, 0.8365, 0.6027], ["N", 0.5024, 0.3367, 0.6033], ["N", 0.6702, 0.6727, 0.6034], ["N", 0.8351, 0.0028, 0.6022], ["N", 0.6718, 0.1704, 0.6013], ["N", 0.8399, 0.5071, 0.6018], ["N", 0.001, 0.8381, 0.6021], ["N", 0.0044, 0.335, 0.6021], ["Ga", 0.1679, 0.6668, 0.5593], ["Ga", 0.3341, 0.0007, 0.5592], ["Ga", 0.1672, 0.1676, 0.5602], ["Ga", 0.3332, 0.501, 0.5603], ["Ga", 0.5, 0.8328, 0.5599], ["Ga", 0.5, 0.3338, 0.5597], ["Ga", 0.6676, 0.6679, 0.5599], ["Ga", 0.8333, 0.9998, 0.5595], ["Ga", 0.6672, 0.1667, 0.5588], ["Ga", 0.8345, 0.5015, 0.5591], ["Ga", 0.9996, 0.8339, 0.5595], ["Ga", 0.0007, 0.3332, 0.5592], ["N", 0.0, 0.5, 0.5454], ["N", 0.1667, 0.8333, 0.5454], ["N", 0.0, 0.0, 0.5454], ["N", 0.1667, 0.3333, 0.5454], ["N", 0.3333, 0.6667, 0.5454], ["N", 0.3333, 0.1667, 0.5454], ["N", 0.5, 0.5, 0.5454], ["N", 0.6667, 0.8333, 0.5454], ["N", 0.5, 0.0, 0.5454], ["N", 0.6667, 0.3333, 0.5454], ["N", 0.8333, 0.6667, 0.5454], ["N", 0.8333, 0.1667, 0.5454], ["Ga", 0.0, 0.5, 0.5024], ["Ga", 0.1667, 0.8333, 0.5024], ["Ga", 0.0, 0.0, 0.5024], ["Ga", 0.1667, 0.3333, 0.5024], ["Ga", 0.3333, 0.6667, 0.5024], ["Ga", 0.3333, 0.1667, 0.5024], ["Ga", 0.5, 0.5, 0.5024], ["Ga", 0.6667, 0.8333, 0.5024], ["Ga", 0.5, 0.0, 0.5024], ["Ga", 0.6667, 0.3333, 0.5024], ["Ga", 0.8333, 0.6667, 0.5024], ["Ga", 0.8333, 0.1667, 0.5024], ["N", 0.1667, 0.6667, 0.4883], ["N", 0.3333, 1.0, 0.4883], ["N", 0.1667, 0.1667, 0.4883], ["N", 0.3333, 0.5, 0.4883], ["N", 0.5, 0.8333, 0.4883], ["N", 0.5, 0.3333, 0.4883], ["N", 0.6667, 0.6667, 0.4883], ["N", 0.8333, 1.0, 0.4883], ["N", 0.6667, 0.1667, 0.4883], ["N", 0.8333, 0.5, 0.4883], ["N", 0.0, 0.8333, 0.4883], ["N", 1.0, 0.3333, 0.4883], ["Ga", 0.1667, 0.6667, 0.4453], ["Ga", 0.3333, 1.0, 0.4453], ["Ga", 0.1667, 0.1667, 0.4453], ["Ga", 0.3333, 0.5, 0.4453], ["Ga", 0.5, 0.8333, 0.4453], ["Ga", 0.5, 0.3333, 0.4453], ["Ga", 0.6667, 0.6667, 0.4453], ["Ga", 0.8333, 1.0, 0.4453], ["Ga", 0.6667, 0.1667, 0.4453], ["Ga", 0.8333, 0.5, 0.4453], ["Ga", 0.0, 0.8333, 0.4453], ["Ga", 1.0, 0.3333, 0.4453], ["N", 0.0, 0.5, 0.4312], ["N", 0.1667, 0.8333, 0.4312], ["N", 0.0, 0.0, 0.4312], ["N", 0.1667, 0.3333, 0.4312], ["N", 0.3333, 0.6667, 0.4312], ["N", 0.3333, 0.1667, 0.4312], ["N", 0.5, 0.5, 0.4312], ["N", 0.6667, 0.8333, 0.4312], ["N", 0.5, 0.0, 0.4312], ["N", 0.6667, 0.3333, 0.4312], ["N", 0.8333, 0.6667, 0.4312], ["N", 0.8333, 0.1667, 0.4312], ["Ga", 0.0, 0.5, 0.3882], ["Ga", 0.1667, 0.8333, 0.3882], ["Ga", 0.0, 0.0, 0.3882], ["Ga", 0.1667, 0.3333, 0.3882], ["Ga", 0.3333, 0.6667, 0.3882], ["Ga", 0.3333, 0.1667, 0.3882], ["Ga", 0.5, 0.5, 0.3882], ["Ga", 0.6667, 0.8333, 0.3882], ["Ga", 0.5, 0.0, 0.3882], ["Ga", 0.6667, 0.3333, 0.3882], ["Ga", 0.8333, 0.6667, 0.3882], ["Ga", 0.8333, 0.1667, 0.3882], ["N", 0.1667, 0.6667, 0.3742], ["N", 0.3333, 1.0, 0.3742], ["N", 0.1667, 0.1667, 0.3742], ["N", 0.3333, 0.5, 0.3742], ["N", 0.5, 0.8333, 0.3742], ["N", 0.5, 0.3333, 0.3742], ["N", 0.6667, 0.6667, 0.3742], ["N", 0.8333, 1.0, 0.3742], ["N", 0.6667, 0.1667, 0.3742], ["N", 0.8333, 0.5, 0.3742], ["N", 0.0, 0.8333, 0.3742], ["N", 1.0, 0.3333, 0.3742], ["H", 0.3333, 1.0, 0.3518], ["H", 0.1667, 0.1667, 0.3518], ["H", 0.3333, 0.5, 0.3518], ["H", 0.5, 0.8333, 0.3518], ["H", 0.6667, 0.6667, 0.3518], ["H", 0.6667, 0.1667, 0.3518], ["H", 0.8333, 0.5, 0.3518], ["H", 0.0, 0.8333, 0.3518], ["H", 1.0, 0.3333, 0.3518], ["Ga", 0.9982, 0.4972, 0.0071], ["Ga", 0.1705, 0.8356, 0.001], ["Ga", 0.9988, 0.9929, 0.0018], ["Ga", 0.1716, 0.3388, 0.002], ["Ga", 0.3344, 0.6652, 0.9983], ["Ga", 0.3291, 0.1656, 0.9971], ["Ga", 0.4991, 0.4961, 0.9983], ["Ga", 0.6656, 0.8305, 0.0077], ["Ga", 0.5029, 0.9976, 1.0], ["Ga", 0.6583, 0.3215, 0.9947], ["Ga", 0.8379, 0.665, 0.9985], ["Ga", 0.8373, 0.1643, 0.9991], ["N", 0.1678, 0.6647, 0.0139], ["N", 0.3374, 0.0028, 0.0137], ["N", 0.1632, 0.1658, 0.0143], ["N", 0.3394, 0.5045, 0.0147], ["N", 0.4974, 0.8282, 0.0152], ["N", 0.4995, 0.3307, 0.0125], ["N", 0.6694, 0.6636, 0.0132], ["N", 0.8331, 0.9968, 0.0152], ["N", 0.6699, 0.1648, 0.0132], ["N", 0.8271, 0.4922, 0.0124], ["N", 0.0012, 0.8276, 0.0153], ["N", 0.0002, 0.3318, 0.0152], ["Ga", 0.1686, 0.6679, 0.0576], ["Ga", 0.3345, 0.0019, 0.0565], ["Ga", 0.1673, 0.1667, 0.0569], ["Ga", 0.3351, 0.5014, 0.0571], ["Ga", 0.4981, 0.8329, 0.058], ["Ga", 0.4999, 0.3323, 0.0556], ["Ga", 0.6667, 0.6641, 0.0573], ["Ga", 0.8348, 0.0013, 0.0581], ["Ga", 0.6672, 0.1672, 0.0561], ["Ga", 0.8298, 0.498, 0.0568], ["Ga", 0.0001, 0.8322, 0.0575], ["Ga", 0.0001, 0.3316, 0.0581], ["N", 0.0, 0.5, 0.0711], ["N", 0.1667, 0.8333, 0.0711], ["N", 0.0, 0.0, 0.0711], ["N", 0.1667, 0.3333, 0.0711], ["N", 0.3333, 0.6667, 0.0711], ["N", 0.3333, 0.1667, 0.0711], ["N", 0.5, 0.5, 0.0711], ["N", 0.6667, 0.8333, 0.0711], ["N", 0.5, 0.0, 0.0711], ["N", 0.6667, 0.3333, 0.0711], ["N", 0.8333, 0.6667, 0.0711], ["N", 0.8333, 0.1667, 0.0711], ["Ga", 0.0, 0.5, 0.1141], ["Ga", 0.1667, 0.8333, 0.1141], ["Ga", 0.0, 0.0, 0.1141], ["Ga", 0.1667, 0.3333, 0.1141], ["Ga", 0.3333, 0.6667, 0.1141], ["Ga", 0.3333, 0.1667, 0.1141], ["Ga", 0.5, 0.5, 0.1141], ["Ga", 0.6667, 0.8333, 0.1141], ["Ga", 0.5, 0.0, 0.1141], ["Ga", 0.6667, 0.3333, 0.1141], ["Ga", 0.8333, 0.6667, 0.1141], ["Ga", 0.8333, 0.1667, 0.1141], ["N", 0.1667, 0.6667, 0.1282], ["N", 0.3333, 1.0, 0.1282], ["N", 0.1667, 0.1667, 0.1282], ["N", 0.3333, 0.5, 0.1282], ["N", 0.5, 0.8333, 0.1282], ["N", 0.5, 0.3333, 0.1282], ["N", 0.6667, 0.6667, 0.1282], ["N", 0.8333, 1.0, 0.1282], ["N", 0.6667, 0.1667, 0.1282], ["N", 0.8333, 0.5, 0.1282], ["N", 0.0, 0.8333, 0.1282], ["N", 1.0, 0.3333, 0.1282], ["Ga", 0.1667, 0.6667, 0.1712], ["Ga", 0.3333, 1.0, 0.1712], ["Ga", 0.1667, 0.1667, 0.1712], ["Ga", 0.3333, 0.5, 0.1712], ["Ga", 0.5, 0.8333, 0.1712], ["Ga", 0.5, 0.3333, 0.1712], ["Ga", 0.6667, 0.6667, 0.1712], ["Ga", 0.8333, 1.0, 0.1712], ["Ga", 0.6667, 0.1667, 0.1712], ["Ga", 0.8333, 0.5, 0.1712], ["Ga", 0.0, 0.8333, 0.1712], ["Ga", 1.0, 0.3333, 0.1712], ["N", 0.0, 0.5, 0.1853], ["N", 0.1667, 0.8333, 0.1853], ["N", 0.0, 0.0, 0.1853], ["N", 0.1667, 0.3333, 0.1853], ["N", 0.3333, 0.6667, 0.1853], ["N", 0.3333, 0.1667, 0.1853], ["N", 0.5, 0.5, 0.1853], ["N", 0.6667, 0.8333, 0.1853], ["N", 0.5, 0.0, 0.1853], ["N", 0.6667, 0.3333, 0.1853], ["N", 0.8333, 0.6667, 0.1853], ["N", 0.8333, 0.1667, 0.1853], ["Ga", 0.0, 0.5, 0.2283], ["Ga", 0.1667, 0.8333, 0.2283], ["Ga", 0.0, 0.0, 0.2283], ["Ga", 0.1667, 0.3333, 0.2283], ["Ga", 0.3333, 0.6667, 0.2283], ["Ga", 0.3333, 0.1667, 0.2283], ["Ga", 0.5, 0.5, 0.2283], ["Ga", 0.6667, 0.8333, 0.2283], ["Ga", 0.5, 0.0, 0.2283], ["Ga", 0.6667, 0.3333, 0.2283], ["Ga", 0.8333, 0.6667, 0.2283], ["Ga", 0.8333, 0.1667, 0.2283], ["N", 0.1667, 0.6667, 0.2423], ["N", 0.3333, 1.0, 0.2423], ["N", 0.1667, 0.1667, 0.2423], ["N", 0.3333, 0.5, 0.2423], ["N", 0.5, 0.8333, 0.2423], ["N", 0.5, 0.3333, 0.2423], ["N", 0.6667, 0.6667, 0.2423], ["N", 0.8333, 1.0, 0.2423], ["N", 0.6667, 0.1667, 0.2423], ["N", 0.8333, 0.5, 0.2423], ["N", 0.0, 0.8333, 0.2423], ["N", 1.0, 0.3333, 0.2423], ["H", 0.3333, 1.0, 0.2647], ["H", 0.1667, 0.1667, 0.2647], ["H", 0.3333, 0.5, 0.2647], ["H", 0.5, 0.8333, 0.2647], ["H", 0.6667, 0.6667, 0.2647], ["H", 0.6667, 0.1667, 0.2647], ["H", 0.8333, 0.5, 0.2647], ["H", 0.0, 0.8333, 0.2647], ["H", 1.0, 0.3333, 0.2647], ["Er", 0.4876, 0.0297, 0.8695], ["O", 0.846, 0.6794, 0.658], ["O", 0.3491, 0.1263, 0.8701], ["O", 0.1681, 0.8271, 0.6541], ["O", 0.2011, 0.7945, 0.8469], ["Er", 0.0097, 0.66, 0.68], ["O", 0.4423, 0.0447, 0.9167], ["O", 0.6901, 0.2031, 0.8869], ["O", 0.1437, 0.7916, 0.9063], ["Zr", 0.5275, 0.3467, 0.6744], ["O", 0.6019, 0.297, 0.8346], ["O", 0.7037, 0.4615, 0.7641], ["O", 0.2718, 0.8356, 0.7667], ["O", 0.8245, 0.065, 0.7934], ["Zr", 0.7775, 0.6698, 0.7662], ["O", 0.8643, 0.1596, 0.9601], ["O", 0.7962, 0.2111, 0.7127], ["O", 0.8462, 0.7763, 0.9064], ["O", 0.4349, 0.0457, 0.817], ["O", 0.0604, 0.253, 0.7118], ["O", 0.6155, 0.1806, 0.7617], ["O", 0.6238, 0.3428, 0.7115], ["O", 0.3435, 0.0624, 0.733], ["Er", 0.9074, 0.1208, 0.7444], ["O", 0.9888, 0.7168, 0.7614], ["O", 0.6338, 0.2849, 0.9553], ["O", 0.1994, 0.5178, 0.9024], ["O", 0.5136, 0.9609, 0.9613], ["Zr", 0.3917, 0.217, 0.8258], ["Er", 0.3341, 0.9415, 0.6832], ["Zr", 0.6688, 0.8395, 0.8101], ["Zr", 0.0142, 0.8358, 0.9332], ["O", 0.5048, 0.9372, 0.7114], ["Er", 0.8644, 0.9734, 0.8864], ["O", 0.9795, 0.1924, 0.9006], ["Zr", 0.1286, 0.9075, 0.7449], ["O", 0.9474, 0.3941, 0.7664], ["O", 0.6835, 0.868, 0.6587], ["Er", 0.6869, 0.1251, 0.9323], ["O", 0.9348, 0.5423, 0.8771], ["Er", 0.1586, 0.3247, 0.872], ["O", 0.3501, 0.1607, 0.6601], ["Er", 0.3693, 0.4957, 0.8055], ["O", 0.1431, 0.4933, 0.8456], ["O", 0.1648, 0.3465, 0.6602], ["Er", 0.4292, 0.2369, 0.9197], ["O", 0.5425, 0.9015, 0.7821], ["Er", 0.3405, 0.8064, 0.8115], ["O", 0.1058, 0.2772, 0.8043], ["Er", 0.6671, 0.1427, 0.8088], ["Zr", 0.782, 0.3634, 0.7389], ["O", 0.2974, 0.1711, 0.9584], ["O", 0.0105, 0.0539, 0.8501], ["O", 0.717, 0.8125, 0.8527], ["O", 0.0667, 0.9348, 0.7056], ["Er", 0.4641, 0.2924, 0.7459], ["Zr", 0.4681, 0.977, 0.7511], ["Zr", 0.0176, 0.054, 0.8052], ["Zr", 0.7469, 0.3787, 0.8669], ["O", 0.6559, 0.938, 0.9016], ["O", 0.011, 0.4923, 0.6556], ["Er", 0.0846, 0.1741, 0.9392], ["Zr", 0.03, 0.4032, 0.808], ["O", 0.335, 0.6781, 0.9574], ["O", 0.856, 0.8446, 0.7978], ["O", 0.6262, 0.4146, 0.8966], ["O", 0.5938, 0.6519, 0.7878], ["O", 0.8526, 0.6652, 0.9585], ["O", 0.9894, 0.967, 0.9623], ["Zr", 0.6784, 0.0208, 0.683], ["O", 0.8383, 0.1778, 0.6568], ["O", 0.7811, 0.9676, 0.7135], ["O", 0.4495, 0.6934, 0.8318], ["O", 0.5094, 0.624, 0.9053], ["O", 0.1923, 0.0469, 0.8163], ["O", 0.852, 0.3228, 0.8307], ["O", 0.0845, 0.0093, 0.9071], ["Zr", 0.332, 0.5111, 0.9324], ["O", 0.1745, 0.7704, 0.7148], ["Zr", 0.9724, 0.3322, 0.6841], ["O", 0.9989, 0.0184, 0.657], ["Er", 0.1636, 0.1571, 0.6863], ["O", 0.5988, 0.9603, 0.8399], ["O", 0.7643, 0.7057, 0.7262], ["Zr", 0.1396, 0.6141, 0.7466], ["O", 0.2071, 0.5817, 0.7888], ["O", 0.3417, 0.3615, 0.8432], ["O", 0.5226, 0.0164, 0.6563], ["O", 0.3431, 0.6824, 0.6593], ["Er", 0.1437, 0.9525, 0.8635], ["Er", 0.8395, 0.8392, 0.6862], ["O", 0.181, 0.8378, 0.9608], ["Zr", 0.5393, 0.7674, 0.8749], ["O", 0.2829, 0.3255, 0.9113], ["Er", 0.3428, 0.5266, 0.6857], ["O", 0.6815, 0.3452, 0.6544], ["O", 0.501, 0.5105, 0.958], ["O", 0.1851, 0.3777, 0.9628], ["O", 0.3753, 0.7979, 0.8903], ["O", 0.5044, 0.5036, 0.6578], ["O", 0.3736, 0.3395, 0.7072], ["Er", 0.6783, 0.5882, 0.9247], ["O", 0.4031, 0.3252, 0.7881], ["Zr", 0.3377, 0.85, 0.9333], ["Zr", 0.1402, 0.6348, 0.8768], ["O", 0.06, 0.043, 0.76], ["O", 0.2594, 0.5666, 0.7262], ["O", 0.9622, 0.489, 0.7135]]}, "structure_after_r2scan": {"lattice_angstrom": [[9.567, 5.524, 0.0], [-9.567, 5.524, 0.0], [0.0, 0.0, 45.511]], "sites_fractional": [["Ga", 0.0028, 0.5008, 0.6157], ["Ga", 0.1657, 0.8329, 0.615], ["Ga", 0.997, 0.001, 0.6172], ["Ga", 0.1664, 0.3366, 0.6184], ["Ga", 0.3345, 0.6718, 0.6185], ["Ga", 0.3321, 0.1636, 0.6167], ["Ga", 0.4996, 0.5037, 0.6165], ["Ga", 0.666, 0.8396, 0.6179], ["Ga", 0.5022, 0.0032, 0.6162], ["Ga", 0.6719, 0.337, 0.6151], ["Ga", 0.8335, 0.6701, 0.6175], ["Ga", 0.8357, 0.1697, 0.6169], ["N", 0.1682, 0.6672, 0.6019], ["N", 0.3345, 0.0015, 0.6023], ["N", 0.1681, 0.1697, 0.604], ["N", 0.3321, 0.5015, 0.6033], ["N", 0.5006, 0.8362, 0.6026], ["N", 0.4985, 0.3337, 0.603], ["N", 0.6666, 0.6711, 0.6037], ["N", 0.8328, 0.0028, 0.6023], ["N", 0.6695, 0.1692, 0.6021], ["N", 0.8374, 0.5058, 0.6023], ["N", 0.9995, 0.8363, 0.6023], ["N", 0.0019, 0.3338, 0.6025], ["Ga", 0.1674, 0.6665, 0.5595], ["Ga", 0.3338, 0.0003, 0.5594], ["Ga", 0.1668, 0.1674, 0.5603], ["Ga", 0.3326, 0.5003, 0.5603], ["Ga", 0.5, 0.8332, 0.56], ["Ga", 0.4994, 0.3333, 0.5598], ["Ga", 0.667, 0.6679, 0.5602], ["Ga", 0.833, 0.0002, 0.5598], ["Ga", 0.6673, 0.1666, 0.5595], ["Ga", 0.8345, 0.5015, 0.5596], ["Ga", 0.9996, 0.8337, 0.5597], ["Ga", 0.0004, 0.333, 0.5597], ["N", 0.0, 0.5, 0.5454], ["N", 0.1667, 0.8333, 0.5454], ["N", 0.0, 0.0, 0.5454], ["N", 0.1667, 0.3333, 0.5454], ["N", 0.3333, 0.6667, 0.5454], ["N", 0.3333, 0.1667, 0.5454], ["N", 0.5, 0.5, 0.5454], ["N", 0.6667, 0.8333, 0.5454], ["N", 0.5, 0.0, 0.5454], ["N", 0.6667, 0.3333, 0.5454], ["N", 0.8333, 0.6667, 0.5454], ["N", 0.8333, 0.1667, 0.5454], ["Ga", 0.0, 0.5, 0.5024], ["Ga", 0.1667, 0.8333, 0.5024], ["Ga", 0.0, 0.0, 0.5024], ["Ga", 0.1667, 0.3333, 0.5024], ["Ga", 0.3333, 0.6667, 0.5024], ["Ga", 0.3333, 0.1667, 0.5024], ["Ga", 0.5, 0.5, 0.5024], ["Ga", 0.6667, 0.8333, 0.5024], ["Ga", 0.5, 0.0, 0.5024], ["Ga", 0.6667, 0.3333, 0.5024], ["Ga", 0.8333, 0.6667, 0.5024], ["Ga", 0.8333, 0.1667, 0.5024], ["N", 0.1667, 0.6667, 0.4883], ["N", 0.3333, 1.0, 0.4883], ["N", 0.1667, 0.1667, 0.4883], ["N", 0.3333, 0.5, 0.4883], ["N", 0.5, 0.8333, 0.4883], ["N", 0.5, 0.3333, 0.4883], ["N", 0.6667, 0.6667, 0.4883], ["N", 0.8333, 1.0, 0.4883], ["N", 0.6667, 0.1667, 0.4883], ["N", 0.8333, 0.5, 0.4883], ["N", 0.0, 0.8333, 0.4883], ["N", 1.0, 0.3333, 0.4883], ["Ga", 0.1667, 0.6667, 0.4453], ["Ga", 0.3333, 1.0, 0.4453], ["Ga", 0.1667, 0.1667, 0.4453], ["Ga", 0.3333, 0.5, 0.4453], ["Ga", 0.5, 0.8333, 0.4453], ["Ga", 0.5, 0.3333, 0.4453], ["Ga", 0.6667, 0.6667, 0.4453], ["Ga", 0.8333, 1.0, 0.4453], ["Ga", 0.6667, 0.1667, 0.4453], ["Ga", 0.8333, 0.5, 0.4453], ["Ga", 0.0, 0.8333, 0.4453], ["Ga", 1.0, 0.3333, 0.4453], ["N", 0.0, 0.5, 0.4312], ["N", 0.1667, 0.8333, 0.4312], ["N", 0.0, 0.0, 0.4312], ["N", 0.1667, 0.3333, 0.4312], ["N", 0.3333, 0.6667, 0.4312], ["N", 0.3333, 0.1667, 0.4312], ["N", 0.5, 0.5, 0.4312], ["N", 0.6667, 0.8333, 0.4312], ["N", 0.5, 0.0, 0.4312], ["N", 0.6667, 0.3333, 0.4312], ["N", 0.8333, 0.6667, 0.4312], ["N", 0.8333, 0.1667, 0.4312], ["Ga", 0.0, 0.5, 0.3882], ["Ga", 0.1667, 0.8333, 0.3882], ["Ga", 0.0, 0.0, 0.3882], ["Ga", 0.1667, 0.3333, 0.3882], ["Ga", 0.3333, 0.6667, 0.3882], ["Ga", 0.3333, 0.1667, 0.3882], ["Ga", 0.5, 0.5, 0.3882], ["Ga", 0.6667, 0.8333, 0.3882], ["Ga", 0.5, 0.0, 0.3882], ["Ga", 0.6667, 0.3333, 0.3882], ["Ga", 0.8333, 0.6667, 0.3882], ["Ga", 0.8333, 0.1667, 0.3882], ["N", 0.1667, 0.6667, 0.3742], ["N", 0.3333, 1.0, 0.3742], ["N", 0.1667, 0.1667, 0.3742], ["N", 0.3333, 0.5, 0.3742], ["N", 0.5, 0.8333, 0.3742], ["N", 0.5, 0.3333, 0.3742], ["N", 0.6667, 0.6667, 0.3742], ["N", 0.8333, 1.0, 0.3742], ["N", 0.6667, 0.1667, 0.3742], ["N", 0.8333, 0.5, 0.3742], ["N", 0.0, 0.8333, 0.3742], ["N", 1.0, 0.3333, 0.3742], ["H", 0.3333, 1.0, 0.3518], ["H", 0.1667, 0.1667, 0.3518], ["H", 0.3333, 0.5, 0.3518], ["H", 0.5, 0.8333, 0.3518], ["H", 0.6667, 0.6667, 0.3518], ["H", 0.6667, 0.1667, 0.3518], ["H", 0.8333, 0.5, 0.3518], ["H", 0.0, 0.8333, 0.3518], ["H", 1.0, 0.3333, 0.3518], ["Ga", 0.9973, 0.4967, 0.0064], ["Ga", 0.1674, 0.8343, 0.0006], ["Ga", 0.9969, 0.9923, 0.001], ["Ga", 0.169, 0.3365, 0.0009], ["Ga", 0.3325, 0.664, 0.9977], ["Ga", 0.3256, 0.1638, 0.9982], ["Ga", 0.4976, 0.4939, 0.9972], ["Ga", 0.6645, 0.8306, 0.007], ["Ga", 0.5002, 0.9958, 0.9997], ["Ga", 0.6559, 0.3198, 0.9953], ["Ga", 0.8347, 0.6642, 0.9974], ["Ga", 0.8354, 0.1632, 0.9986], ["N", 0.1669, 0.6645, 0.0136], ["N", 0.3349, 0.0005, 0.0137], ["N", 0.1602, 0.1646, 0.0145], ["N", 0.3376, 0.5027, 0.0138], ["N", 0.4957, 0.8268, 0.0149], ["N", 0.4976, 0.3298, 0.0127], ["N", 0.6664, 0.6623, 0.0126], ["N", 0.8321, 0.9964, 0.015], ["N", 0.6678, 0.1629, 0.0132], ["N", 0.826, 0.4922, 0.012], ["N", 0.9982, 0.8262, 0.0147], ["N", 0.999, 0.3312, 0.0147], ["Ga", 0.1684, 0.6679, 0.0573], ["Ga", 0.3341, 0.0014, 0.0565], ["Ga", 0.1666, 0.1666, 0.0569], ["Ga", 0.3348, 0.501, 0.0564], ["Ga", 0.4978, 0.8327, 0.0578], ["Ga", 0.4995, 0.3325, 0.0557], ["Ga", 0.6663, 0.6639, 0.0568], ["Ga", 0.8348, 0.0013, 0.0578], ["Ga", 0.6669, 0.1669, 0.056], ["Ga", 0.8298, 0.4983, 0.0565], ["Ga", 0.9997, 0.8322, 0.057], ["Ga", 0.9999, 0.3315, 0.0577], ["N", 0.0, 0.5, 0.0711], ["N", 0.1667, 0.8333, 0.0711], ["N", 0.0, 0.0, 0.0711], ["N", 0.1667, 0.3333, 0.0711], ["N", 0.3333, 0.6667, 0.0711], ["N", 0.3333, 0.1667, 0.0711], ["N", 0.5, 0.5, 0.0711], ["N", 0.6667, 0.8333, 0.0711], ["N", 0.5, 0.0, 0.0711], ["N", 0.6667, 0.3333, 0.0711], ["N", 0.8333, 0.6667, 0.0711], ["N", 0.8333, 0.1667, 0.0711], ["Ga", 0.0, 0.5, 0.1141], ["Ga", 0.1667, 0.8333, 0.1141], ["Ga", 0.0, 0.0, 0.1141], ["Ga", 0.1667, 0.3333, 0.1141], ["Ga", 0.3333, 0.6667, 0.1141], ["Ga", 0.3333, 0.1667, 0.1141], ["Ga", 0.5, 0.5, 0.1141], ["Ga", 0.6667, 0.8333, 0.1141], ["Ga", 0.5, 0.0, 0.1141], ["Ga", 0.6667, 0.3333, 0.1141], ["Ga", 0.8333, 0.6667, 0.1141], ["Ga", 0.8333, 0.1667, 0.1141], ["N", 0.1667, 0.6667, 0.1282], ["N", 0.3333, 1.0, 0.1282], ["N", 0.1667, 0.1667, 0.1282], ["N", 0.3333, 0.5, 0.1282], ["N", 0.5, 0.8333, 0.1282], ["N", 0.5, 0.3333, 0.1282], ["N", 0.6667, 0.6667, 0.1282], ["N", 0.8333, 1.0, 0.1282], ["N", 0.6667, 0.1667, 0.1282], ["N", 0.8333, 0.5, 0.1282], ["N", 0.0, 0.8333, 0.1282], ["N", 1.0, 0.3333, 0.1282], ["Ga", 0.1667, 0.6667, 0.1712], ["Ga", 0.3333, 1.0, 0.1712], ["Ga", 0.1667, 0.1667, 0.1712], ["Ga", 0.3333, 0.5, 0.1712], ["Ga", 0.5, 0.8333, 0.1712], ["Ga", 0.5, 0.3333, 0.1712], ["Ga", 0.6667, 0.6667, 0.1712], ["Ga", 0.8333, 1.0, 0.1712], ["Ga", 0.6667, 0.1667, 0.1712], ["Ga", 0.8333, 0.5, 0.1712], ["Ga", 0.0, 0.8333, 0.1712], ["Ga", 1.0, 0.3333, 0.1712], ["N", 0.0, 0.5, 0.1853], ["N", 0.1667, 0.8333, 0.1853], ["N", 0.0, 0.0, 0.1853], ["N", 0.1667, 0.3333, 0.1853], ["N", 0.3333, 0.6667, 0.1853], ["N", 0.3333, 0.1667, 0.1853], ["N", 0.5, 0.5, 0.1853], ["N", 0.6667, 0.8333, 0.1853], ["N", 0.5, 0.0, 0.1853], ["N", 0.6667, 0.3333, 0.1853], ["N", 0.8333, 0.6667, 0.1853], ["N", 0.8333, 0.1667, 0.1853], ["Ga", 0.0, 0.5, 0.2283], ["Ga", 0.1667, 0.8333, 0.2283], ["Ga", 0.0, 0.0, 0.2283], ["Ga", 0.1667, 0.3333, 0.2283], ["Ga", 0.3333, 0.6667, 0.2283], ["Ga", 0.3333, 0.1667, 0.2283], ["Ga", 0.5, 0.5, 0.2283], ["Ga", 0.6667, 0.8333, 0.2283], ["Ga", 0.5, 0.0, 0.2283], ["Ga", 0.6667, 0.3333, 0.2283], ["Ga", 0.8333, 0.6667, 0.2283], ["Ga", 0.8333, 0.1667, 0.2283], ["N", 0.1667, 0.6667, 0.2423], ["N", 0.3333, 1.0, 0.2423], ["N", 0.1667, 0.1667, 0.2423], ["N", 0.3333, 0.5, 0.2423], ["N", 0.5, 0.8333, 0.2423], ["N", 0.5, 0.3333, 0.2423], ["N", 0.6667, 0.6667, 0.2423], ["N", 0.8333, 1.0, 0.2423], ["N", 0.6667, 0.1667, 0.2423], ["N", 0.8333, 0.5, 0.2423], ["N", 0.0, 0.8333, 0.2423], ["N", 1.0, 0.3333, 0.2423], ["H", 0.3333, 1.0, 0.2647], ["H", 0.1667, 0.1667, 0.2647], ["H", 0.3333, 0.5, 0.2647], ["H", 0.5, 0.8333, 0.2647], ["H", 0.6667, 0.6667, 0.2647], ["H", 0.6667, 0.1667, 0.2647], ["H", 0.8333, 0.5, 0.2647], ["H", 0.0, 0.8333, 0.2647], ["H", 1.0, 0.3333, 0.2647], ["Er", 0.4859, 0.0409, 0.8726], ["O", 0.8433, 0.6852, 0.6581], ["O", 0.3197, 0.0823, 0.8643], ["O", 0.1684, 0.8245, 0.6548], ["O", 0.1749, 0.7655, 0.8441], ["Er", 0.0023, 0.6596, 0.6796], ["O", 0.4296, 0.0476, 0.9183], ["O", 0.6914, 0.2072, 0.8901], ["O", 0.1271, 0.7758, 0.9058], ["Zr", 0.512, 0.3339, 0.6754], ["O", 0.5636, 0.2309, 0.84], ["O", 0.6678, 0.4368, 0.7627], ["O", 0.2497, 0.8105, 0.7663], ["O", 0.7926, 0.0317, 0.7964], ["Zr", 0.7555, 0.6492, 0.7647], ["O", 0.8558, 0.1548, 0.9595], ["O", 0.7945, 0.2121, 0.7116], ["O", 0.8394, 0.774, 0.9043], ["O", 0.4305, 0.0637, 0.7947], ["O", 0.0324, 0.2188, 0.7128], ["O", 0.6611, 0.1544, 0.761], ["O", 0.5874, 0.297, 0.7129], ["O", 0.3232, 0.0538, 0.7341], ["Er", 0.8713, 0.1051, 0.7447], ["O", 0.9681, 0.697, 0.7594], ["O", 0.623, 0.2771, 0.9561], ["O", 0.2003, 0.5093, 0.9007], ["O", 0.5061, 0.956, 0.961], ["Zr", 0.3622, 0.1823, 0.8219], ["Er", 0.3255, 0.9457, 0.6855], ["Zr", 0.6415, 0.8137, 0.8082], ["Zr", 0.0068, 0.8321, 0.9322], ["O", 0.4963, 0.9524, 0.7128], ["Er", 0.8547, 0.9683, 0.886], ["O", 0.9795, 0.1844, 0.8996], ["Zr", 0.1103, 0.8963, 0.7453], ["O", 0.9409, 0.4099, 0.7662], ["O", 0.6806, 0.8726, 0.6585], ["Er", 0.6781, 0.1166, 0.9333], ["O", 0.9228, 0.5282, 0.8764], ["Er", 0.158, 0.3171, 0.8722], ["O", 0.3371, 0.1539, 0.6604], ["Er", 0.3503, 0.4758, 0.8059], ["O", 0.1286, 0.4727, 0.8451], ["O", 0.1597, 0.3394, 0.6608], ["Er", 0.4399, 0.2472, 0.9259], ["O", 0.5157, 0.8679, 0.7815], ["Er", 0.3212, 0.7793, 0.8102], ["O", 0.0658, 0.2498, 0.8016], ["Er", 0.6508, 0.1245, 0.8089], ["Zr", 0.7614, 0.3475, 0.7388], ["O", 0.2894, 0.1672, 0.9598], ["O", 0.9938, 0.0289, 0.8497], ["O", 0.7003, 0.8241, 0.852], ["O", 0.0521, 0.9271, 0.7058], ["Er", 0.4351, 0.2812, 0.7452], ["Zr", 0.4536, 0.9748, 0.7547], ["Zr", 0.9864, 0.0287, 0.8046], ["Zr", 0.7336, 0.3675, 0.8667], ["O", 0.6452, 0.9442, 0.9002], ["O", 0.0063, 0.4925, 0.6563], ["Er", 0.0843, 0.1679, 0.9377], ["Zr", 0.0149, 0.3932, 0.8071], ["O", 0.3285, 0.673, 0.9567], ["O", 0.8276, 0.8152, 0.7973], ["O", 0.6173, 0.4129, 0.896], ["O", 0.567, 0.625, 0.7867], ["O", 0.8396, 0.6632, 0.9572], ["O", 0.985, 0.967, 0.9615], ["Zr", 0.6699, 0.0253, 0.6832], ["O", 0.8377, 0.1823, 0.6579], ["O", 0.7586, 0.9554, 0.7137], ["O", 0.433, 0.6722, 0.8325], ["O", 0.5064, 0.6292, 0.9052], ["O", 0.1661, 0.0151, 0.8141], ["O", 0.8294, 0.3189, 0.828], ["O", 0.0779, 0.0014, 0.9062], ["Zr", 0.3278, 0.5057, 0.9316], ["O", 0.16, 0.7647, 0.7145], ["Zr", 0.9784, 0.3424, 0.6878], ["O", 0.9905, 0.0121, 0.657], ["Er", 0.146, 0.1478, 0.6868], ["O", 0.5339, 0.9378, 0.8384], ["O", 0.7456, 0.693, 0.725], ["Zr", 0.1106, 0.6015, 0.7456], ["O", 0.2034, 0.5623, 0.7872], ["O", 0.3178, 0.332, 0.8415], ["O", 0.5086, 0.0124, 0.6568], ["O", 0.344, 0.6715, 0.658], ["Er", 0.1175, 0.924, 0.8616], ["Er", 0.83, 0.8394, 0.6863], ["O", 0.1717, 0.8341, 0.9604], ["Zr", 0.5222, 0.7682, 0.874], ["O", 0.2837, 0.319, 0.9113], ["Er", 0.3303, 0.516, 0.6845], ["O", 0.6697, 0.3474, 0.6548], ["O", 0.4979, 0.4962, 0.9565], ["O", 0.1781, 0.3695, 0.9615], ["O", 0.3606, 0.7971, 0.8908], ["O", 0.4895, 0.4899, 0.6577], ["O", 0.3577, 0.3358, 0.7076], ["Er", 0.6713, 0.5904, 0.9223], ["O", 0.3753, 0.3082, 0.7873], ["Zr", 0.3275, 0.8468, 0.9329], ["Zr", 0.1277, 0.6212, 0.876], ["O", 0.0249, 0.0176, 0.7603], ["O", 0.1734, 0.5114, 0.7155], ["O", 0.9274, 0.487, 0.7129]]}, "definitions": "The barrier for holes is the channel's valence edge less the insulator's, and that for electrons is the insulator's conduction edge less the channel's. By our own rule, the glass's valence edge passes over one filled level for every 20 anions, which in oxides usually puts it 0.2 to 0.7 eV under the highest, and with nitrogen can put it further. Its conduction edge passes over up to as many empty levels that are spread over fewer than ten atoms.", "notes_on_the_results": {"caveats": ["Half or more of this design's stacks partly crystallised, so its mean barriers aren't those of a wholly amorphous insulator."]}, "run_times": ["r²SCAN and HSE06 on the channel's crystal in our DFT code (4 atoms): 11 s on 16 vCPUs (Intel Xeon).", "melt, quench and vibrations of the glass with PET-MAD, 6 runs (99 atoms): 2,040 to 2,109 s each on 4 vCPUs (AMD EPYC).", "r²SCAN relaxation of the glass in our DFT code, 6 runs (99 atoms): 225 to 814 s each on 16 vCPUs (AMD EPYC, Intel Xeon).", "levels of the glass in our DFT code, once with HSE06 and twice with dielectric-dependent PBE0, 6 runs (99 atoms): 215 to 430 s each on 16 vCPUs (AMD EPYC, Intel Xeon).", "melt and quench of the insulator on the channel with PET-MAD, 10 runs (276 atoms): 1,455 to 6,956 s each on 16 vCPUs (AMD EPYC).", "r²SCAN relaxation of the stack in our DFT code, 10 runs (366 atoms): 337 to 1,085 s each on 16 vCPUs (AMD EPYC, Intel Xeon)."]}